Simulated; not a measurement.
{"series": "Competing phases: rutile TiO₂ with 1 Mg for Ti and 2 M for Ti in 8 formula units, in the lowest arrangement found, stress-free", "what_changes": "M", "about": "These values are gathered from the members' own records, and the series may have further members that aren't given here. A pair of members is compared in the methods that have both. The methods disagree on it if two put it in opposite orders, each by more than any stated margin, and it's otherwise too close to tell if one is within that margin. Signs are counted likewise. A percentage is null where the mean size is within the margin. Agreement between methods doesn't show that they're right.", "quantities": [{"quantity": "the anatase phase's energy over the rutile one's, in meV per formula unit", "methods_and_checks": ["DFT in VASP at 0 K, in small ordered cells, from structures that the learned potential PET-MAD proposed. Each functional has its own relaxations, but for HSE06, which is on the r²SCAN+rVV10 structures. Of the checks against measurements that bear on such cells, r²SCAN+rVV10 passed none and missed 1, as the members' records say. A doped cell is one arrangement in one shape of cell, either of which can decide the sign of a change. Every method here puts undoped anatase, brookite and α-PbO₂-type TiO₂ below rutile, though all three are measured to lie above it."], "members": [{"member": "Sb", "note": "As the cell repeats, its added Sb and Mg atoms form an endless network of sites under 4.7 Å apart.", "r²SCAN+rVV10": 106.5, "PBEsol": 40.0, "LDA": 75.5, "HSE06": 21.0}, {"member": "Ta", "note": "As the cell repeats, its added Ta and Mg atoms form an endless network of sites under 4.7 Å apart.", "r²SCAN+rVV10": 17.4, "PBEsol": -42.0, "LDA": -12.4, "HSE06": -70.8}], "agreement": {"margin": 1.5, "all methods": {"on_each_member's_sign": {"agree": 1, "disagree": 1}, "on_each_pair's_order": {"agree": 1, "disagree": 0}}, "PBEsol against r²SCAN+rVV10": {"on_each_member's_sign": {"agree": 1, "disagree": 1}, "on_each_pair's_order": {"agree": 1, "disagree": 0}, "mean_difference": -63.0, "mean_absolute_difference_as_percent_of_the_mean_size": 101.6, "mean_absolute_difference_in_changes_between_members_as_percent_of_their_mean_size": 8.0}, "LDA against r²SCAN+rVV10": {"on_each_member's_sign": {"agree": 1, "disagree": 1}, "on_each_pair's_order": {"agree": 1, "disagree": 0}, "mean_difference": -30.4, "mean_absolute_difference_as_percent_of_the_mean_size": 49.1, "mean_absolute_difference_in_changes_between_members_as_percent_of_their_mean_size": 1.3}, "HSE06 against r²SCAN+rVV10": {"on_each_member's_sign": {"agree": 1, "disagree": 1}, "on_each_pair's_order": {"agree": 1, "disagree": 0}, "mean_difference": -86.8, "mean_absolute_difference_as_percent_of_the_mean_size": 140.2, "mean_absolute_difference_in_changes_between_members_as_percent_of_their_mean_size": 3.0}}}, {"quantity": "the α-PbO₂-type phase's energy over the rutile one's, in meV per formula unit", "methods_and_checks": ["DFT in VASP at 0 K, in small ordered cells, from structures that the learned potential PET-MAD proposed. Each functional has its own relaxations, but for HSE06, which is on the r²SCAN+rVV10 structures. Of the checks against measurements that bear on such cells, r²SCAN+rVV10 passed none and missed 1, as the members' records say. A doped cell is one arrangement in one shape of cell, either of which can decide the sign of a change. Every method here puts undoped anatase, brookite and α-PbO₂-type TiO₂ below rutile, though all three are measured to lie above it."], "members": [{"member": "Sb", "note": "As the cell repeats, its added Sb and Mg atoms form an endless network of sites under 4.7 Å apart.", "r²SCAN+rVV10": -6.5, "PBEsol": -7.4, "LDA": -15.0, "HSE06": 12.1}, {"member": "Ta", "note": "As the cell repeats, its added Ta and Mg atoms form an endless network of sites under 4.7 Å apart.", "r²SCAN+rVV10": -22.0, "PBEsol": -18.2, "LDA": -25.5, "HSE06": -5.1}], "agreement": {"margin": 1.5, "all methods": {"on_each_member's_sign": {"agree": 1, "disagree": 1}, "on_each_pair's_order": {"agree": 1, "disagree": 0}}, "PBEsol against r²SCAN+rVV10": {"on_each_member's_sign": {"agree": 2, "disagree": 0}, "on_each_pair's_order": {"agree": 1, "disagree": 0}, "mean_difference": 1.45, "mean_absolute_difference_as_percent_of_the_mean_size": 16.5, "mean_absolute_difference_in_changes_between_members_as_percent_of_their_mean_size": 30.3}, "LDA against r²SCAN+rVV10": {"on_each_member's_sign": {"agree": 2, "disagree": 0}, "on_each_pair's_order": {"agree": 1, "disagree": 0}, "mean_difference": -6.0, "mean_absolute_difference_as_percent_of_the_mean_size": 42.1, "mean_absolute_difference_in_changes_between_members_as_percent_of_their_mean_size": 32.3}, "HSE06 against r²SCAN+rVV10": {"on_each_member's_sign": {"agree": 1, "disagree": 1}, "on_each_pair's_order": {"agree": 1, "disagree": 0}, "mean_difference": 17.8, "mean_absolute_difference_as_percent_of_the_mean_size": 124.6, "mean_absolute_difference_in_changes_between_members_as_percent_of_their_mean_size": 11.0}}}]}